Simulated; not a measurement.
{"formula": "La2NiPt3As4", "space_group": "P-4m2", "property": "plasma frequency and Fermi velocity", "method": {"name": "r²SCAN", "program": "The DFT code and BoltzTraP2 26.3.1", "known_error": "In our tests on 28 metals, its plasma frequencies missed the measured ones by 13% in the median and were mostly too high, most of all in the magnets Fe and FeSn, at 1.7 and 2.6 times the measured."}, "notes": ["BoltzTraP2 interpolated the bands from 276 irreducible k-points. The sums over the Fermi surface are at 300 K, without spin–orbit coupling. The plasma frequency is Drude's, unscreened. All electrons are taken to have one mean free path λ, which isn't calculated. Correlations that make electrons heavier are left out."], "structure": {"cell": {"a": 4.436, "c": 9.785}, "sites": [["La", "2g", 0, 0.5, 0.2449], ["Ni", "1a", 0, 0, 0], ["Pt", "1b", 0.5, 0.5, 0], ["Pt", "2g", 0, 0.5, 0.6202], ["As", "1c", 0.5, 0.5, 0.5], ["As", "1d", 0, 0, 0.5], ["As", "2g", 0, 0.5, 0.876]], "relaxed_in": "r²SCAN", "starting_structure": "a calculated one from the Alexandria database"}, "values": {"plasma_frequency_eV": 3.66, "rms_fermi_velocity_1e5_m_per_s": 6.02, "resistivity_times_mean_free_path_1e-16_ohm_m2": 22.8, "lowest_plasma_frequency_eV": 2.22, "highest_plasma_frequency_eV": 4.2, "resistivity_times_mean_free_path_along_best_axis_1e-16_ohm_m2": 17.2, "resistivity_times_mean_free_path_along_worst_axis_1e-16_ohm_m2": 64.4}, "ground_state": {"method": "r²SCAN", "program": "dft", "energy_above_hull_meV_per_atom": 75, "magnetic_order": "none"}, "notes_on_the_results": {"notes": ["The plasma frequency is 4.20 eV in the ab plane and 2.22 along c, with a root mean square of 3.66. On their own k-mesh, these sums have 0.27 states per eV and atom at the Fermi level.", "The resistivity times λ is 17.2 × 10⁻¹⁶ Ω m² in the ab plane and 64.4 along c, with a harmonic mean of 22.8."]}, "run_times": {"this_property": ["r²SCAN single point with band energies (10 atoms, 256 k-points, bands at 50 k-points): 41 s on 4 vCPUs (AMD EPYC).", "r²SCAN single point with band energies, 4 runs (10 atoms, 256 k-points): from 15 s (bands at 126 k-points) to 35 s (bands at 320 k-points) on 16 vCPUs (AMD EPYC), summing to 1.8 min.", "BoltzTraP2, band interpolation and Boltzmann transport, 3 runs (10 atoms, 6 bands): from 3 s (50 irreducible k-points) to 4 s (276 irreducible k-points) on 4 vCPUs (AMD EPYC), summing to 11 s.", "Together these used 32 vCPU-minutes."]}}